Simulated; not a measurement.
{"step": "cyclo[C(CH2CH3)CH2CH2CH2CH]* → cyclo[C(CH2CH3)CH2CH2CHCH]* + H*", "face": "NiAl(100)", "about": "Part of a network of reactions for the thermal atomic layer deposition of NiAl on itself. The slab was cut from the crystal at rev-vdW-DF2's lattice (a = 2.881 Å), and is 8.6 Å thick, with its lowest 57% of atoms held and Al outermost. In rev-vdW-DF2 its surface energy is 26% above that of the lowest face that was tried, (110), at chemical potentials midway between those of the film's equilibria with its two neighbouring solids. In rev-vdW-DF2's tests of this slab with Cl, CO and an adatom, a finer k-mesh than the energies' moved an energy of adsorption by up to 0.02 eV (1.4%), a wider cell (where the site was the same) by 0.007 eV (0.4%), and more held layers by 0.03 eV (1.9%), where the percentages are of those energies' mean size.", "method": "Plane-wave PAW DFT in our DFT code. rev-vdW-DF2 made the structures and vibrations, from starts that learned potentials proposed, and r²SCAN+rVV10, optB88-vdW and RPBE are single points on those structures. optB88-vdW is close kin to rev-vdW-DF2, so their agreement shows little, and RPBE has no dispersion, so it binds large fragments too weakly. A star marks what is adsorbed. Each fragment is alone in its cell on a clean face, where a film that grows is crowded and rough. Energies are electronic, with no zero-point energy unless they say so. The slab is Al48Ni36, with its lowest 48 atoms held, in a cell of 1.00 nm² by 27.5 Å, with a dipole correction. Its k-mesh is 2×2 shifted for structures and 3×3 shifted for energies, which are extrapolated from a Gaussian smearing of 0.2 eV. Each energy had a search for lower electronic states. rev-vdW-DF2's also tested for a magnet, and the other methods have spin only where it found one. Wavenumbers are with the slab held still, so by the reduced mass the stretch of a bond to one of its atoms is too low, by up to about half where that atom is much the lighter. Reactants and products are each at their lowest found, and apart, from runs that aren't among those timed here. Free molecules and solids were relaxed in rev-vdW-DF2 too, in cells and meshes of their own, and each method has one cutoff for them and the slab. Atoms count as bonded within 1.22 times the sum of their covalent radii plus 0.1 Å, and hollows of different stacking aren't told apart.", "search": "The learned potential PET-MAD began 18 scans and 40 guesses with the bonds half made, and refined the lowest, which it also tried at 24 other places. Another learned potential climbed from 32 copies of the lowest tops. DFT tried 3 of the lowest paths, and a lower one may exist. Moves between sites and conformers are taken to be faster than the step. One calculator jumped between all these structures, which is the likely cause of any warning on its trajectory's energy.", "known_errors": ["Against 15 barriers of small molecules on Ru, Rh, Ir and NiAl, derived from measurements (three are those of functionals that match molecular beams, one of them RPBE), the mean absolute error was 0.41 eV (46% of the mean size) in rev-vdW-DF2, 0.50 (55%) in r²SCAN+rVV10, 0.35 (39%) in optB88-vdW and 0.16 (18%) in RPBE. On average rev-vdW-DF2 put the 7 from the gas 0.56 eV (77%) too low, the 5 splittings on the surface 0.29 eV (31%) too low and the 3 recombinations 0.28 eV (22%) too high. In rev-vdW-DF2, 29 differences between them of over 0.2 eV (0.87 on average) were 58% off, and 86% had the right sign. So rev-vdW-DF2 missed our pass mark (0.2 eV and 25%, with differences under 50% off and 85% right in sign). RPBE met it. Trends between faces are barely tested. No measured case had a halogen, a precursor or a large ligand, or was on Mo or a silicide.", "A random 162 steps were searched again on PET-MAD alone, about three times as hard and from another seed. In rev-vdW-DF2 its top was over 0.1 eV lower (about 14% of a typical barrier) in 24, and that much higher in 11. Only 10 of the lower ones were converged saddles that lead to the products, and those were at most 0.5 eV lower.", "As a test of the program alone, VASP made r²SCAN+rVV10 single points on the same structures for 1099 steps of smaller fragments without spin. Its barriers differed from our DFT code's by a mean 0.004 eV (0.6% of their mean size), and by at most 0.03."], "outcome": "The top is a saddle that was converged on DFT's forces, with a negative curvature along its mode. DFT relaxations from its two sides gave the structures before and after it. Those could stop at 0.05 eV/Å, so either may be a shelf and no true minimum.", "top_above_the_reactants_eV": {"rev-vdW-DF2": 0.86, "r²SCAN+rVV10": 0.88, "optB88-vdW": 0.86, "RPBE": 0.91, "range": "0.05 eV, 6% of their mean size (0.02 eV without RPBE)"}, "top_above_the_free_molecule_eV": {"rev-vdW-DF2": -0.85, "r²SCAN+rVV10": -0.91, "optB88-vdW": -0.94, "RPBE": 0.49, "range": "1.43 eV, 179% of their mean size (0.09 eV without RPBE)", "signs": "differ, but only by RPBE's"}, "reaction_energy_eV": {"rev-vdW-DF2": -0.37, "r²SCAN+rVV10": -0.41, "optB88-vdW": -0.41, "RPBE": -0.19, "range": "0.22 eV, 64% of their mean size (0.04 eV without RPBE)", "signs": "agree"}, "rates": {"about": "By transition-state theory, at kT/h over the highest in free energy of the top and the two sides, with no tunnelling, diffusion or count of equivalent paths. Where two fragments meet, a constant is per site, and is to be multiplied by both coverages. The adsorbate's atoms vibrate harmonically on a rigid slab, with imaginary modes and those under 50 cm⁻¹ raised to that, which understates the entropy of what is loosely bound.", "°C": [200, 300, 400], "forward": {"rev-vdW-DF2_zero_point_change_to_the_top_eV": -0.15, "rev-vdW-DF2_prefactor_over_the_top_at_300_°C_per_s": "6.3e+12", "log10_rate_constant_per_s": {"rev-vdW-DF2": [5.1, 6.5, 7.5], "r²SCAN+rVV10": [4.9, 6.4, 7.4], "optB88-vdW": [5.1, 6.5, 7.5], "RPBE": [4.6, 6.1, 7.2], "range": [0.5, 0.4, 0.3], "range_without_RPBE": [0.2, 0.1, 0.1]}}, "backward": {"rev-vdW-DF2_zero_point_change_to_the_top_eV": -0.01, "rev-vdW-DF2_prefactor_over_the_top_at_300_°C_per_s": "2.6e+13", "log10_rate_constant_per_s": {"rev-vdW-DF2": [0.3, 2.6, 4.3], "r²SCAN+rVV10": [-0.3, 2.2, 3.9], "optB88-vdW": [-0.1, 2.3, 4.0], "RPBE": [1.7, 3.8, 5.3], "range": [2.0, 1.6, 1.4], "range_without_RPBE": [0.6, 0.4, 0.4]}}, "from_the_gas": {"about": "Of an ideal gas that is trapped at every collision, and then either leaves or takes this step, on 15 sites a nm².", "collisions_per_site_and_s_at_10_Pa": [8200.0, 7500.0, 6900.0], "log10_chance_per_collision": {"rev-vdW-DF2": [0.0, 0.0, 0.0], "r²SCAN+rVV10": [0.0, 0.0, 0.0], "optB88-vdW": [0.0, 0.0, 0.0], "RPBE": [-9.1, -8.4, -7.8], "range": [9.1, 8.4, 7.8], "range_without_RPBE": [0.0, 0.0, 0.0]}}}, "in_rev-vdW-DF2": {"apart": {"cyclo[C(CH2CH3)CH2CH2CH2CH]*": "C to 1 Al (×2)", "cyclo[C(CH2CH3)CH2CH2CHCH]*": "C to 1 Al (×3); H to 1 Al", "H*": "H to 1 Al"}, "along_the_path": {"before": {"eV_against_the_top_on_the_structures_mesh": -0.83, "parting_C11–H12_Å": 1.13, "bonded": "C to 1 Al (×2)"}, "top": {"eV_against_the_top_on_the_structures_mesh": 0.0, "parting_C11–H12_Å": 1.86, "bonded": "C to 1 Al (×2); H to 1 Al"}, "after": {"eV_against_the_top_on_the_structures_mesh": -0.19, "parting_C11–H12_Å": 2.94, "bonded": "C to 1 Al; H to 1 Al"}}, "at_the_top": {"bonds_to_the_slab_Å": {"C8–Al(s)": [2.06], "C9–Al(s)": [2.21], "H12–Al(s)": [1.65]}, "own_bonds_Å": {"C1–C5": 1.53, "C5–C8": 1.54, "C8–C9": 1.54, "C9–C11": 1.4, "C11–C14": 1.5, "C8–C17": 1.55, "C14–C17": 1.54}, "bader_charge_e": -1.57, "bader_charges_e": {"C1": 0.02, "C5": 0.05, "C8": -0.54, "C9": -0.43, "C11": -0.02, "C14": 0.04, "C17": 0.03}, "work_function_eV": {"clean": 4.22, "with_it": 3.61}, "largest_move_of_a_slab_atom_Å": 0.16, "wavenumbers_cm-1": "469i 54 83 101 130 163 191 212 231 263 326 360 428 522 573 667 714 749 755 788 829 880 891 908 939 965 976 1012 1052 1073 1112 1123 1177 1223 1246 1268 1282 1297 1350 1376 1390 1401 1411 1445 1450 1576 2684 2816 2897 2907 2914 2933 2974 2978 2997 3000 3077", "structure_Å": "C1 0.00 0.00 4.40; H2 0.62 0.90 4.51; H3 0.55 -0.83 4.87; H4 -0.92 0.15 4.98; C5 -0.31 -0.31 2.93; H6 -0.93 -1.22 2.87; H7 0.65 -0.57 2.43; C8 -0.99 0.81 2.13; C9 -0.15 2.10 2.12; H10 0.95 2.04 2.21; C11 -0.80 3.13 2.82; H12 -1.82 4.16 1.67; H13 -0.30 4.06 3.11; C14 -2.01 2.61 3.53; H15 -2.86 3.30 3.56; H16 -1.71 2.42 4.58; C17 -2.31 1.29 2.80; H18 -3.11 1.50 2.04; H19 -2.75 0.51 3.44; Al(s) -1.26 0.30 0.15; Al(s) 0.30 2.68 0.04; Al(s) -2.12 4.29 0.05"}}, "notes": ["No barrier was sought between the gas and its adsorbed state."], "run_times": ["a search for a fragment's poses with the learned potential PET-MAD (103 atoms): 641 s on 16 vCPUs (Intel Xeon).", "a search for a step's saddles with the learned potential PET-MAD (103 atoms): 1,763 s on 16 vCPUs (Intel Xeon).", "rev-vdW-DF2 search for a saddle and its ends in our DFT code, with the learned potential PET-MAD choosing the steps (103 atoms): 775 s on 16 vCPUs (AMD EPYC).", "rev-vdW-DF2 relaxation of a slab in our DFT code (84 atoms): 53 s on 16 vCPUs (Intel Xeon).", "rev-vdW-DF2 single point on a slab in our DFT code, with a search for lower electronic states, 3 runs (84 to 103 atoms): 37 to 549 s each on 16 vCPUs (AMD EPYC, Intel Xeon).", "r²SCAN+rVV10 single point on a slab in our DFT code, with a search for lower electronic states, 2 runs (84 to 103 atoms): 130 to 148 s each on 16 vCPUs (AMD EPYC).", "optB88-vdW single point on a slab in our DFT code, with a search for lower electronic states, 2 runs (84 to 103 atoms): 63 to 73 s each on 16 vCPUs (AMD EPYC, Intel Xeon).", "RPBE single point on a slab in our DFT code, with a search for lower electronic states, 2 runs (84 to 103 atoms): 31 to 44 s each on 16 vCPUs (AMD EPYC, Intel Xeon).", "searches for saddles and their ends with a learned potential, and not DFT (103 atoms): 19 s on one shared H100.", "rev-vdW-DF2 force constants of an adsorbate by finite differences in our DFT code, 4 runs (103 atoms): 479 to 1,117 s each on 16 vCPUs (AMD EPYC, Intel Xeon)."]}